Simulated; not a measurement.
{"material": "amorphous Hf₀.₈Ti₀.₂O₂ on 4H-SiC", "family": "amorphous insulators on GaN and silicon carbide", "design": {"channel": "4H-SiC", "host": "Hf", "guest": "Ti", "share": 0.2, "nitrogen": 0}, "what": "one cell of amorphous Hf₀.₈Ti₀.₂O₂", "formula": "Hf28Ti7O70", "method": "Quenched from the melt with the learned potential PET-MAD, which also gave the vibrations, and relaxed with its cell in r²SCAN (our DFT code). The gap with vibrations is from one snapshot, so its difference from the gap at rest is noisy. A gap is at Γ. It passes over one filled level for every 20 anions, and up to as many empty ones that are spread over fewer than ten atoms. The optical permittivity is from r²SCAN in VASP.", "check_against_measurements": {"summary": "Barriers for holes were compared with 18 photoemission values from three groups, mostly of simple oxides on GaN. A change of insulator within one group's values was 0.63 eV off, against 1.03 eV for predicting no change, but among the metal oxides alone it was hardly better than predicting no change. Barriers for electrons failed the same check (1.6 eV off, no better than no change), and oxynitrides, the interface's own dipole and the other properties are unchecked.", "properties": {"barrier for holes": {"bar": "missed, with an error in a change of 0.63 eV, where 0.5 was allowed and predicting no change gives 1.03", "least_change_taken_as_resolved": "0.65 eV"}}, "failed": {"barrier for electrons": "an error in a change of 1.63 eV, against a bar of 0.50 and 1.60 for predicting no change"}}, "known_limit": "Against 12 measured cases on GaN and SiC, ten of this method's conduction edges were within about 0.8 eV, as often high as low. MgO's was about 3 eV too low, and that of an oxide of Al and Ti 1.5 eV too high. So a change in the barrier for electrons between insulators was no better than predicting none.", "caveats": ["By our own rule, a cell is partly crystallised if its cations' strongest Bragg peak is over half a perfect crystal's. Glassy ones have 0.15 to 0.4 of it, and some lie between.", "The hybrid's gaps of these glasses can miss those of real films by about 2 eV either way. Silica's is 9.9 eV against a measured 8.9 (Afanas'ev and Stesmans, 2000), and MgO's barriers on GaN are 2.3 eV for holes and 0.1 for electrons, against a measured 1.2 and 2.8 (Supardan and colleagues, 2019)."], "quench_ps": 13.8, "partly_crystallised": false, "density_g_cm3": 7.662, "optical_permittivity_zz": 4.049, "gap_ev": {"r2scan": 3.892, "hse06": 5.156, "dielectric_dependent_pbe0": 5.9, "dielectric_dependent_pbe0_with_vibrations": 5.68}, "cations": {"Hf": {"anions_around": 6.25, "median_bond_angstrom": 2.096}, "Ti": {"anions_around": 5.286, "median_bond_angstrom": 1.924}}, "largest_force_left_ev_angstrom": 0.043, "structure_from_learned_potential": {"lattice_angstrom": [[11.218, 0.0, 0.0], [0.0, 11.218, 0.0], [0.0, 0.0, 11.218]], "sites_fractional": [["Hf", 0.7045, 0.0194, 0.1703], ["O", 0.068, 0.9563, 0.1316], ["O", 0.1735, 0.9518, 0.8289], ["Hf", 0.226, 0.0118, 0.4901], ["O", 0.5346, 0.537, 0.9803], ["O", 0.31, 0.1369, 0.1733], ["O", 0.3937, 0.0408, 0.4184], ["O", 0.3627, 0.8632, 0.9066], ["O", 0.91, 0.1856, 0.9626], ["O", 0.0818, 0.3857, 0.9328], ["O", 0.6984, 0.1874, 0.8075], ["O", 0.4358, 0.8345, 0.5888], ["O", 0.6646, 0.3365, 0.5503], ["O", 0.6953, 0.6848, 0.8056], ["Ti", 0.949, 0.1182, 0.587], ["Hf", 0.0955, 0.8826, 0.9715], ["Ti", 0.4494, 0.1694, 0.0848], ["O", 0.1026, 0.0851, 0.5877], ["Hf", 0.6311, 0.6582, 0.0812], ["Hf", 0.6177, 0.2075, 0.4136], ["O", 0.3476, 0.3049, 0.0136], ["Hf", 0.5578, 0.1111, 0.7363], ["Hf", 0.5371, 0.9327, 0.4634], ["O", 0.5278, 0.5809, 0.2183], ["O", 0.6469, 0.0357, 0.3495], ["O", 0.1967, 0.1603, 0.3853], ["O", 0.5776, 0.9342, 0.7903], ["Hf", 0.2027, 0.3878, 0.0864], ["O", 0.5879, 0.0907, 0.5632], ["O", 0.7861, 0.4034, 0.894], ["O", 0.906, 0.7816, 0.7168], ["O", 0.0867, 0.2773, 0.1725], ["Hf", 0.0613, 0.6822, 0.7426], ["Hf", 0.2277, 0.4227, 0.7438], ["O", 0.337, 0.4379, 0.6153], ["Ti", 0.4774, 0.4023, 0.9132], ["O", 0.7101, 0.0612, 0.9874], ["O", 0.0077, 0.7259, 0.2329], ["O", 0.4313, 0.697, 0.7836], ["Hf", 0.9035, 0.2816, 0.2503], ["Hf", 0.2998, 0.8363, 0.7291], ["O", 0.1529, 0.1333, 0.964], ["Hf", 0.8358, 0.7562, 0.9008], ["Hf", 0.2839, 0.1099, 0.821], ["Hf", 0.9682, 0.9028, 0.3072], ["Ti", 0.6075, 0.6301, 0.3621], ["O", 0.854, 0.3795, 0.1049], ["Hf", 0.7426, 0.2575, 0.9991], ["O", 0.3218, 0.0152, 0.6705], ["O", 0.7682, 0.1837, 0.1664], ["Ti", 0.8172, 0.3947, 0.4897], ["Hf", 0.3658, 0.5372, 0.283], ["Hf", 0.508, 0.4332, 0.5837], ["Hf", 0.3509, 0.6724, 0.9526], ["O", 0.8284, 0.0138, 0.6689], ["O", 0.5632, 0.4198, 0.7714], ["O", 0.9651, 0.1112, 0.2801], ["O", 0.1011, 0.5229, 0.6874], ["O", 0.729, 0.6639, 0.2371], ["O", 0.4308, 0.0833, 0.9358], ["O", 0.8242, 0.9034, 0.2098], ["O", 0.9159, 0.9237, 0.9187], ["O", 0.8458, 0.4721, 0.6255], ["O", 0.9622, 0.1667, 0.7533], ["O", 0.6049, 0.5861, 0.6204], ["O", 0.902, 0.5814, 0.8224], ["O", 0.9298, 0.4461, 0.3498], ["O", 0.75, 0.3042, 0.349], ["Hf", 0.8786, 0.6177, 0.3201], ["O", 0.9218, 0.9841, 0.4691], ["O", 0.2127, 0.7641, 0.0631], ["O", 0.3291, 0.4874, 0.8769], ["O", 0.1817, 0.2506, 0.766], ["O", 0.2125, 0.7015, 0.8339], ["O", 0.6716, 0.8443, 0.5651], ["O", 0.9104, 0.2544, 0.5103], ["O", 0.4773, 0.5359, 0.4289], ["O", 0.7432, 0.5569, 0.4297], ["O", 0.1562, 0.7957, 0.6305], ["O", 0.5261, 0.0111, 0.1234], ["O", 0.5159, 0.2155, 0.2464], ["O", 0.2953, 0.5523, 0.1055], ["O", 0.2959, 0.3762, 0.2615], ["Hf", 0.3573, 0.2195, 0.337], ["Hf", 0.9269, 0.4967, 0.9841], ["O", 0.6862, 0.8197, 0.0045], ["O", 0.9017, 0.7596, 0.428], ["O", 0.1448, 0.9422, 0.349], ["O", 0.4234, 0.2223, 0.7584], ["Hf", 0.5683, 0.7481, 0.6882], ["O", 0.0662, 0.5263, 0.1121], ["Hf", 0.845, 0.8592, 0.5718], ["Hf", 0.131, 0.1015, 0.2154], ["Ti", 0.1481, 0.6617, 0.1712], ["Hf", 0.5223, 0.9143, 0.968], ["O", 0.8071, 0.6234, 0.0279], ["O", 0.4614, 0.2904, 0.4628], ["O", 0.2338, 0.6469, 0.309], ["O", 0.556, 0.7805, 0.3693], ["Hf", 0.8341, 0.0647, 0.8429], ["O", 0.4791, 0.7543, 0.0566], ["O", 0.5643, 0.286, 0.01], ["Ti", 0.0516, 0.2265, 0.8846], ["Hf", 0.7366, 0.5114, 0.755], ["O", 0.0143, 0.7249, 0.9342]]}, "structure_after_r2scan": {"lattice_angstrom": [[11.047, -0.278, 0.133], [-0.278, 10.996, 0.476], [0.133, 0.476, 11.543]], "sites_fractional": [["Hf", 0.6934, 0.0219, 0.1788], ["O", 0.042, 0.9528, 0.1185], ["O", 0.192, 0.956, 0.8173], ["Hf", 0.1756, 0.9742, 0.4809], ["O", 0.5338, 0.5595, 0.0013], ["O", 0.3017, 0.1202, 0.1801], ["O", 0.3602, 0.0113, 0.4298], ["O", 0.3822, 0.8701, 0.9033], ["O", 0.9069, 0.1892, 0.9533], ["O", 0.0851, 0.3977, 0.9298], ["O", 0.7077, 0.218, 0.7976], ["O", 0.4261, 0.8064, 0.5926], ["O", 0.6485, 0.2933, 0.5618], ["O", 0.7025, 0.6764, 0.7726], ["Ti", 0.9845, 0.123, 0.5982], ["Hf", 0.0854, 0.9039, 0.9594], ["Ti", 0.4436, 0.1674, 0.092], ["O", 0.1462, 0.0981, 0.5972], ["Hf", 0.6375, 0.6718, 0.0899], ["Hf", 0.6004, 0.194, 0.4072], ["O", 0.347, 0.3045, 0.0315], ["Hf", 0.5746, 0.1333, 0.7009], ["Hf", 0.5175, 0.9138, 0.4649], ["O", 0.5183, 0.5832, 0.2277], ["O", 0.6305, 0.0231, 0.3454], ["O", 0.1648, 0.1427, 0.3667], ["O", 0.6319, 0.9873, 0.8019], ["Hf", 0.2076, 0.4053, 0.0807], ["O", 0.5814, 0.0652, 0.5455], ["O", 0.7967, 0.4132, 0.9039], ["O", 0.9145, 0.7981, 0.6995], ["O", 0.0824, 0.275, 0.1595], ["Hf", 0.0681, 0.7009, 0.7348], ["Hf", 0.2258, 0.4663, 0.7706], ["O", 0.3533, 0.4849, 0.6547], ["Ti", 0.4811, 0.4177, 0.9462], ["O", 0.7053, 0.0675, 0.9952], ["O", 0.9949, 0.7196, 0.2291], ["O", 0.4522, 0.7051, 0.8018], ["Hf", 0.9044, 0.2797, 0.2489], ["Hf", 0.3245, 0.8461, 0.7354], ["O", 0.1475, 0.1146, 0.9541], ["Hf", 0.8309, 0.7592, 0.8758], ["Hf", 0.3003, 0.122, 0.8113], ["Hf", 0.9502, 0.8932, 0.2873], ["Ti", 0.6001, 0.608, 0.3659], ["O", 0.8632, 0.3837, 0.105], ["Hf", 0.7478, 0.2613, 0.0036], ["O", 0.4015, 0.0208, 0.7111], ["O", 0.7604, 0.1905, 0.1718], ["Ti", 0.8138, 0.369, 0.4977], ["Hf", 0.3515, 0.5336, 0.2925], ["Hf", 0.4834, 0.3947, 0.5904], ["Hf", 0.3638, 0.6873, 0.9676], ["O", 0.8325, 0.0305, 0.656], ["O", 0.5665, 0.4256, 0.8158], ["O", 0.944, 0.0916, 0.2702], ["O", 0.1005, 0.5445, 0.6799], ["O", 0.7325, 0.6433, 0.2416], ["O", 0.4273, 0.1059, 0.9361], ["O", 0.7948, 0.8861, 0.2024], ["O", 0.9122, 0.9319, 0.8971], ["O", 0.8425, 0.44, 0.628], ["O", 0.9793, 0.1674, 0.7549], ["O", 0.6039, 0.5392, 0.6198], ["O", 0.9075, 0.589, 0.8097], ["O", 0.9298, 0.4384, 0.3486], ["O", 0.7566, 0.2774, 0.3645], ["Hf", 0.8741, 0.6095, 0.3351], ["O", 0.9777, 0.9821, 0.4888], ["O", 0.205, 0.7783, 0.0507], ["O", 0.3221, 0.4976, 0.9175], ["O", 0.2038, 0.2802, 0.7808], ["O", 0.2247, 0.6899, 0.8203], ["O", 0.6616, 0.8372, 0.5711], ["O", 0.9324, 0.2522, 0.5138], ["O", 0.462, 0.5119, 0.4333], ["O", 0.7334, 0.5252, 0.4348], ["O", 0.1734, 0.8311, 0.6179], ["O", 0.5195, 0.0111, 0.1217], ["O", 0.5018, 0.2069, 0.2529], ["O", 0.2977, 0.5696, 0.1197], ["O", 0.2863, 0.3695, 0.2607], ["Hf", 0.3347, 0.2011, 0.3394], ["Hf", 0.9343, 0.5137, 0.9805], ["O", 0.6861, 0.8178, 0.9705], ["O", 0.8816, 0.7671, 0.426], ["O", 0.1291, 0.9247, 0.3204], ["O", 0.4377, 0.2473, 0.7123], ["Hf", 0.5602, 0.6992, 0.6677], ["O", 0.0715, 0.537, 0.1035], ["Hf", 0.8401, 0.8762, 0.5679], ["Hf", 0.1195, 0.094, 0.1999], ["Ti", 0.1449, 0.6713, 0.1703], ["Hf", 0.5398, 0.937, 0.9619], ["O", 0.8055, 0.6304, 0.0169], ["O", 0.4384, 0.2714, 0.4617], ["O", 0.2211, 0.6457, 0.3096], ["O", 0.5556, 0.7579, 0.3873], ["Hf", 0.8133, 0.0756, 0.8324], ["O", 0.4873, 0.7726, 0.0694], ["O", 0.5691, 0.2925, 0.0311], ["Ti", 0.0571, 0.2298, 0.8826], ["Hf", 0.7434, 0.4961, 0.7546], ["O", 0.0156, 0.7355, 0.9148]]}, "run_times": ["r²SCAN and HSE06 on the channel's crystal in our DFT code (8 atoms): 8 s on 16 vCPUs (Intel Xeon).", "melt, quench and vibrations of the glass with PET-MAD, 6 runs (105 atoms): 1,038 to 2,885 s each on 4 vCPUs (AMD EPYC, Intel Xeon).", "r²SCAN relaxation of the glass in our DFT code, 6 runs (105 atoms): 262 to 854 s each on 16 vCPUs (AMD EPYC, Intel Xeon).", "levels of the glass in our DFT code, once with HSE06 and twice with dielectric-dependent PBE0, 6 runs (105 atoms): 416 to 771 s each on 16 vCPUs (AMD EPYC, Intel Xeon).", "melt and quench of the insulator on the channel with PET-MAD, 10 runs (270 atoms): 1,219 to 1,654 s each on 16 vCPUs (AMD EPYC).", "r²SCAN relaxation of the stack in our DFT code, 10 runs (366 atoms): 202 to 742 s each on 16 vCPUs (AMD EPYC, Intel Xeon)."]}